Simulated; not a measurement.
{"formula": "CaNiSi", "space_group": "P2_1/c", "property": "optical response and colour of a metal", "method": {"name": "r²SCAN", "program": "dft", "known_error": "In our tests on 21 metals, its reflectance near 633 nm missed the measured one by 4 percentage points in the median, but by 19 to 28 in copper, TiN and AuAl₂, and in an earlier test by 38 in VN."}, "notes": ["The spectrum is that of independent particles, without local fields or spin–orbit coupling. The free electrons' damping isn't calculated, but taken as 0.1 eV. The transitions between bands are smeared by 0.1 eV, and their lifetimes, which would smooth peaks and dips, are left out.", "A reflectance is a flat surface's at normal incidence, and the colour is that of its mirror reflection in daylight. They and ε are means over polarisations. The film is free-standing and has that mean ε, and the sunlight is AM1.5G. The sphere is far smaller than the wavelength, and a value for a range is a mean over photon energy.", "The lowest plasmon is taken as the first energy at which ε₁ rises through zero with an ε₂ under 2, or under 5 if that zero is sharp. The strongest peak of energy loss can lie far higher. Over 8 eV ε₁ often grazes zero, so the plasmon can be many eV wide, and another zero could have counted. Its energy hasn't been tested against measurement."], "structure": {"cell": {"a": 5.905, "b": 5.929, "c": 7.291, "beta": 119.36}, "sites": [["Ca", "4e", 0.1978, 0.1392, 0.3903], ["Ni", "4e", 0.3862, 0.599, 0.3209], ["Si", "4e", 0.2762, 0.6421, 0.5723]], "relaxed_in": "r²SCAN", "starting_structure": "a calculated one, made by putting other elements into a structure from the Materials Project or the Crystallography Open Database and relaxing it with the learned potential PET-OMat"}, "values": {"unscreened_plasma_energy_of_free_electrons_eV": 2.57, "least_unscreened_plasma_energy_over_polarisations_eV": 2.0, "polarisation_of_plasmon_and_onset": "in the direction in which the crystal conducts best", "lowest_plasmon_eV": 14.11, "interband_onset_eV": null, "reflectance_percent": {"450 nm": 48, "550 nm": 53, "633 nm": 53, "650 nm": 53}, "permittivity_at_633_nm": {"ε1": -1.2, "ε2": 17}, "interband_ε2": {"0.5 eV": 32, "0.75 eV": 39, "1 eV": 39, "1.25 eV": 28, "1.5 eV": 23, "2 eV": 17, "3 eV": 9.1, "5 eV": 5.9}, "plasmonic_quality_−ε1/ε2_at_633_nm": 0.07, "colour_CIELAB": {"L*": 77, "a*": 0, "b*": 4, "C*": 4}, "sunlight_absorbed_by_an_opaque_piece_percent": 45, "daylight_through_a_10_nm_film_percent": 30, "width_of_hyperbolic_range_eV": 0.0, "absorption_of_a_small_sphere_in_water_um2_per_um3": {"400 to 700 nm": 21, "700 to 1350 nm": 5.8}, "mean_interband_ε2_from_800_to_2500_nm": 33}, "ground_state": {"method": "r²SCAN", "program": "dft", "energy_above_hull_meV_per_atom": 0, "magnetic_order": "none"}, "notes_on_the_results": {"notes": ["The free electrons' plasma energy is 2.57 eV (2.8 at 25° from a, 2.8 along b and 2.0 at 54° from c). The plasmon is given for light polarised in the direction in which the crystal conducts best. That polarisation's ε₁ first rises through zero at 0.44 eV, but with an ε₂ of 43 that is too damped to count as a plasmon. The lowest zero that is sharp, or has little loss, is the plasmon at 14.11 eV.", "Up to 8 eV, the mean ε₂ of the transitions between bands has a local peak of 43 at 0.9 eV. For light polarised in the direction in which the crystal conducts best, the ε₂ of the transitions between bands is already over 1 at 0.3 eV, the lowest energy that is looked at, so no onset is given. A clear window, in which it stays under 1 just above the plasmon, is looked for only where the plasmon lies under 5 eV.", "At 633 nm, by axis, ε is −6.1 + 18i at 21° from c, −1.5 + 15i along b and 3.9 + 18i at 51° from a. Depending on the polarisation, the reflectance runs from 50 to 57%, a contrast of 7 points.", "The absorption of a small sphere of it in water has no strong, clear peak between 0.5 and 5 eV, but rises to 68 μm² per μm³ by 5 eV. The sphere's plasmon needs ε₁ near −3.5 and a small ε₂.", "From 0.96 eV to 2.99 eV, ε₁ is negative for one polarisation and positive for another, and that is the widest of several such stretches. But to count as hyperbolic it has to be larger in size than ε₂ in both, and no such range is 0.05 eV wide. Within that stretch it comes nearest at 1.80 eV, where ε is −6.8 + 19i at 26° from c and 5.1 + 18i at 55° from a."]}, "run_times": {"this_property": ["r²SCAN single point with independent-particle optics (12 atoms, 280 k-points, 105 empty bands, k·p interpolation between the k-points): 20 min on 16 vCPUs (AMD EPYC)."]}}